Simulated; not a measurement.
{"formula": "HoRuSi", "space_group": "Pnma", "property": "electric field gradients and quadrupole couplings", "method": {"name": "r²SCAN", "program": "our DFT code", "known_error": "In our tests on 74 crystals, 83 quadrupole couplings of various elements lay typically 10% from the measured ones, and within 25% four times in five, though small ones can be far off."}, "notes": ["The gradients are for atoms at rest. Vzz is the tensor's principal value of largest size. A coupling is the size of eQVzz/h, for the isotope's tabulated quadrupole moment Q (Stone, IAEA, INDC(NDS)-0833, 2021).", "In our tests on five metals of lanthanides with 4f in the core, each relaxed in both codes, our DFT code's and VASP's gradients at atoms other than the lanthanide and Pt differed by up to a quarter, and small ones and their asymmetries by more.", "Any hyperfine field from the 4f moments of Ho is left out.", "The remaining notes are on the crystal's structure and ground state.", "Ho is calculated as trivalent, with its 4f electrons held in the core, so their moment and levels are left out. Its PAW file is pslibrary's, regenerated with an added f projector that was set by agreement with VASP."], "caution": "Some of these results are doubtful; see the notes after them.", "structure": {"cell": {"a": 6.948, "b": 4.313, "c": 7.024}, "sites": [["Ho", "4c", 0.0151, 0.25, 0.1873], ["Ru", "4c", 0.3472, 0.25, 0.9334], ["Si", "4c", 0.1952, 0.25, 0.6063]], "relaxed_in": "r²SCAN", "starting_structure": "a calculated one from the Materials Project"}, "values": {"sites": {"Ho": {"Vzz_1e21_V_per_m2": null}, "Ru": {"Vzz_1e21_V_per_m2": 6.73, "asymmetry": 0.19, "Vzz_axis": "at 19° to its shortest bond (to Si)", "isotope": "101Ru", "quadrupole_coupling_size_MHz": 74.8, "highest_NQR_line_MHz": 22.3}, "Si": {"Vzz_1e21_V_per_m2": 2.19, "asymmetry": 0.4}}}, "ground_state": {"method": "r²SCAN", "program": "our DFT code", "energy_above_hull_meV_per_atom": 0, "magnetic_order_without_4f_moments": "none"}, "notes_on_the_results": {"notes": ["In 10²¹ V/m², Vzz comes out as +7.94 (asymmetry 0.61) at Ho. That isn't given as a value, since the 4f electrons are frozen as a round shell, which leaves out their own gradient.", "By Löwdin's projections, Ru's d orbitals hold 7.52 electrons, and dxy + dx²−y² − (dxz + dyz)/2 − dz² is +0.07, with z along the axis of Vzz. These counts move charge from anions to cations, so they compare only between sites with like neighbours, and to about 0.03 electron. A positive imbalance makes Vzz more positive, but uneven p orbitals, which aren't counted, often outweigh it.", "At Si, a coarser mesh of k-points may change the gradient by up to a quarter, or by 0.04 × 10²¹ V/m² where it is small."]}, "run_times": {"this_property": ["Our DFT code, r²SCAN single point with electric field gradients (12 atoms, 882 k-points): 12 s on 16 vCPUs (AMD EPYC).", "Our DFT code, r²SCAN single point with electric field gradients (12 atoms, 400 k-points): 24 s on 4 vCPUs (AMD EPYC).", "Our DFT code, r²SCAN single point (12 atoms, 400 k-points): 34 s on 4 vCPUs (AMD EPYC).", "Together these used 7.1 vCPU-minutes."]}}